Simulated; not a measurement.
{"formula": "TiSn9O20", "space_group": "C2/m", "property": "refractive index and optical absorption", "method": {"name": "r²SCAN by independent particles, moved to HSE06's gap, without excitons, local fields, phonons or spin–orbit coupling", "program": "dft", "known_error": "In our tests on 54 crystals with direct gaps over 1.2 eV, it missed the refractive index measured below the gap by 3% on average, while Abbe numbers were about a quarter too high, and absorption near the edge was often only half the measured."}, "notes": ["But for a few atoms, the crystal's cell is nearly 5 copies of a smaller one. The smaller cell's bands and phonon branches are folded into this one's zone, so a gap may be direct, or a state or mode lie at Γ, only by that folding.", "The onsets share the error of HSE06's gap. In our tests on 25 oxides of early transition metals to which it gave 2 to 4 eV, HSE06 missed the measured gap, mostly an edge of absorption, by 0.4 eV on average, and was usually too wide.", "The remaining notes are on the crystal's structure and ground state.", "The gap in r²SCAN is typically 20 to 30% too narrow, by our tests."], "structure": {"cell": {"a": 14.379, "b": 6.705, "c": 7.425, "beta": 92.48}, "sites": [["Ti", "2a", 0, 0, 0], ["Sn", "2c", 0, 0, 0.5], ["Sn", "4i", 0.1976, 0, 0.1988], ["Sn", "4i", 0.1994, 0, 0.7015], ["Sn", "4i", 0.3992, 0, 0.4013], ["Sn", "4i", 0.4012, 0, 0.9022], ["O", "4g", 0, 0.2987, 0], ["O", "4i", 0.0565, 0, 0.2469], ["O", "4i", 0.1329, 0, 0.9428], ["O", "4i", 0.2599, 0, 0.4554], ["O", "4i", 0.338, 0, 0.1451], ["O", "4i", 0.4618, 0, 0.6567], ["O", "8j", 0.1009, 0.1946, 0.5952], ["O", "8j", 0.1999, 0.3056, 0.1976]], "relaxed_in": "r²SCAN", "starting_structure": "a calculated one from the Materials Project"}, "values": {"refractive_index_at_long_wavelengths": 1.98, "electronic_permittivity": 3.93, "refractive_index_at_589_nm": 2.03, "refractive_index_at_589_nm_by_polarisation": {"at 26° from c": 1.99, "along b": 2.0, "at 29° from a": 2.09}, "birefringence_at_long_wavelengths": 0.104, "birefringence_at_589_nm": 0.105, "abbe_number": 29, "onset_of_direct_absorption_at_1_per_μm_eV": 4.03, "onset_above_band_gap_eV": 0.76, "onset_of_direct_absorption_at_10_per_μm_eV": 4.71, "direct_absorption_at_589_nm_per_μm": 0, "efficiency_of_an_ideal_solar_cell_0.5_μm_thick_by_direct_absorption_percent": 0.1}, "ground_state": {"method": "r²SCAN", "program": "dft", "energy_above_hull_meV_per_atom": 11, "magnetic_order": "none"}, "notes_on_the_results": {"notes": ["Every transition is moved up by 1.06 eV, which makes the least direct gap 3.27 eV, as in HSE06. That is also its band gap.", "The transition across r²SCAN's least direct gap, at Γ, is forbidden or nearly so: its Kane energy 2|p|²/m is under 0.01 eV. The first transition at that point whose mean Kane energy is 1 eV or more lies 0.75 eV higher.", "Direct absorption that is under 1 per μm, but can still matter in a thick piece, begins at the least direct gap of 3.27 eV.", "Some polarisation reaches 1 per μm at 4.00 eV, and at 4.62 eV all of them do, a spread of 0.62 eV. The first polarisation lies along b and the last at 30° from a, 90° apart.", "Up to 10 eV, the mean ε₂, smoothed, has peaks of 3.4 at 5.4 eV and 3.8 at 8.7 eV."]}, "run_times": {"this_property": ["HSE06 single point (30 atoms, 36 k-points): 38 s on 16 vCPUs (Intel Xeon).", "r²SCAN single point with independent-particle optics, 2 runs (30 atoms, 50 k-points): 16 s (1 k-point for the optics, 46 empty bands) and 3.0 min (86 empty bands) on 16 vCPUs (AMD EPYC).", "Together these used 63 vCPU-minutes."]}}